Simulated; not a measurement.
{"formula": "NiPtO4", "space_group": "I4_1md", "property": "optical response and colour of a metal", "method": {"name": "r²SCAN+U (U = 2.4 eV on Ni)", "program": "dft", "known_error": "In our tests on 21 metals, its reflectance near 633 nm missed the measured one by 4 percentage points in the median, but by 19 to 28 in copper, TiN and AuAl₂, and in an earlier test by 38 in VN."}, "notes": ["The spectrum is that of independent particles, without local fields or spin–orbit coupling. The free electrons' damping isn't calculated, but taken as 0.1 eV. The transitions between bands are smeared by 0.1 eV, and their lifetimes, which would smooth peaks and dips, are left out.", "A reflectance is a flat surface's at normal incidence, and the colour is that of its mirror reflection in daylight. They and ε are means over polarisations. The film is free-standing and has that mean ε, and the sunlight is AM1.5G. The sphere is far smaller than the wavelength, and a value for a range is a mean over photon energy. The dip is the lowest clear local minimum from 390 to 750 nm, and its place is only rough.", "These are the figures of the magnetic order that is given, and can change much with that order. The plasma energy and colour can be far off if the moments are false.", "The lowest plasmon is taken as the first energy at which ε₁ rises through zero with an ε₂ under 2, or under 5 if that zero is sharp. The strongest peak of energy loss can lie far higher. Over 8 eV ε₁ often grazes zero, so the plasmon can be many eV wide, and another zero could have counted. Its energy hasn't been tested against measurement.", "The remaining notes are on the crystal's structure and ground state.", "r²SCAN+U can choose the wrong magnetic order, or give one to a crystal that really has none."], "caution": "The crystal's structure or ground state is in some doubt; see the notes after the results.", "structure": {"cell": {"a": 6.282, "c": 6.188}, "sites": [["Ni", "4a", 0, 0, 0], ["Pt", "4a", 0, 0, 0.4868], ["O", "8b", 0, 0.1923, 0.7418], ["O", "8b", 0, 0.1968, 0.243]], "relaxed_in": "r²SCAN+U (U = 2.4 eV on Ni)", "starting_structure": "a calculated one from the Alexandria database"}, "values": {"unscreened_plasma_energy_of_free_electrons_eV": 2.1, "least_unscreened_plasma_energy_over_polarisations_eV": 1.58, "polarisation_of_plasmon_and_onset": "across c", "lowest_plasmon_eV": 8.88, "interband_onset_eV": null, "reflectance_percent": {"450 nm": 24, "550 nm": 20, "633 nm": 29, "650 nm": 32}, "permittivity_at_633_nm": {"ε1": 0.76, "ε2": 5.3}, "dip_in_reflectance": {"wavelength_nm": 520, "reflectance_percent": 19}, "interband_ε2": {"0.5 eV": 36, "0.75 eV": 21, "1 eV": 17, "1.25 eV": 12, "1.5 eV": 9.2, "2 eV": 4.9, "3 eV": 5.3, "5 eV": 7.6}, "colour_CIELAB": {"L*": 53, "a*": 11, "b*": -4, "C*": 12}, "sunlight_absorbed_by_an_opaque_piece_percent": 62, "daylight_through_a_10_nm_film_percent": 65, "width_of_hyperbolic_range_eV": 0.0, "absorption_of_a_small_sphere_in_water_um2_per_um3": {"400 to 700 nm": 17, "700 to 1350 nm": 13}, "mean_interband_ε2_from_800_to_2500_nm": 17}, "ground_state": {"method": "r²SCAN+U", "program": "dft", "energy_above_hull_meV_per_atom": 36, "magnetic_order": "ferromagnetic"}, "notes_on_the_results": {"notes": ["The free electrons' plasma energy is 2.10 eV (2.3 across c and 1.6 along c). The plasmon is given for light polarised across c, where the crystal conducts best. That polarisation's ε₁ first rises through zero at 1.88 eV, but with an ε₂ of 5.0 that is too damped to count as a plasmon. With such a loss a zero counts only if its width is under a fifth of its energy, and this one's width is more than that energy. The lowest zero that is sharp, or has little loss, is the plasmon at 8.88 eV.", "Up to 8 eV, the mean ε₂ of the transitions between bands has a local peak of 8.2 at 5.9 eV. For light polarised across c, the ε₂ of the transitions between bands is already over 1 at 0.3 eV, the lowest energy that is looked at, so no onset is given. A clear window, in which it stays under 1 just above the plasmon, is looked for only where the plasmon lies under 5 eV.", "At 633 nm, depending on the polarisation, it reflects 27% across c and 33% along c, a contrast of 6 points.", "Between 0.5 and 5 eV, a small sphere of it in water absorbs with its most prominent peak at 1.93 eV, where its cross-section for each volume is 24 μm² per μm³ and ε is 0.17 + 4.6i for the polarisation that absorbs most. By 5 eV that cross-section has risen further, to 40. The sphere's plasmon needs ε₁ near −3.5 and a small ε₂.", "From 0.3 eV, the lowest energy that is looked at, to 1.88 eV, ε₁ is negative for one polarisation and positive for another. But to count as hyperbolic it has to be larger in size than ε₂ in both, and no such range is 0.05 eV wide. Within that stretch it comes nearest at 1.16 eV, where ε is −7.7 + 12i across c and 10 + 14i along c.", "The remaining notes are on the crystal's structure and ground state.", "The crystal comes out as a metal with its U, which suits insulators: a U favours moments, and an order of charges or orbitals that would open a gap can be missed."]}, "run_times": {"this_property": ["r²SCAN+U single point with independent-particle optics (12 atoms, 768 k-points, 384-point k-mesh for the optics, 126 bands, k·p interpolation between the k-points, spin-polarised): 56 s on 16 vCPUs (AMD EPYC)."]}}